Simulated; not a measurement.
{"formula": "LaIr2Al3", "space_group": "P6/mmm", "property": "orbital make-up of the electronic states", "method": {"name": "r²SCAN, with Löwdin's projections of the states", "program": "our DFT code", "known_error": "In our tests on 61 crystals, our DFT code and VASP agreed within 0.05 eV on a centre and 1 point on a share nine times in ten, but another choice of orbitals often changes a share by 10 to 60% of itself, and typically moves a centre by 0.1 eV, or by 0.3 for an early metal's d and 0.7 for a metal's p."}, "notes": ["Our DFT code projects the states on free atoms' orbitals, made orthogonal by Löwdin's method, and our own script averages over energy, so counts and shares are approximate.", "A shell's centre is the mean energy of the middle 80% of its filled states, over all its element's atoms, and its marks are the means around their 10% and 90% points. Its count includes its share of the bonds, so a formally empty shell has one too.", "Energies are from the Fermi level, and states are counted down to −12 eV, or −17 for La 5d and Al 3p. A shell may have gaps between its marks, so its centre is a mean and needn't be a level. Weight in a distant band can pull a mark far out, and the centre too.", "Densities of states are of both spins, and are converged to about 5%, except beside narrow peaks and in dips. Those at the Fermi level are averaged over about 0.1 eV, so beside a steep edge they take in its tail.", "The rest of the states lies in shells that aren't named, such as most elements' outer s, or in no orbital, as between the atoms. Most metals' empty p shells aren't projected on, so their neighbours' counts and shares take in part of that weight.", "The d shell of La is wide enough to take in part of the neighbours' states, so its weight in the filled states and at the Fermi level can be too high.", "The f shell of La is empty in the free atom, so its count is mixed in from other states, and its weight in the filled states and at the Fermi level depends much on the projection.", "These states are calculated without spin–orbit coupling, which would split Ir 5d."], "values": {"filled_shells": {"La 5d": {"electrons_per_atom": 2.3, "centre_eV": -2.53, "lower_mark_eV": -6.3, "upper_mark_eV": -0.4}, "La 4f": {"electrons_per_atom": 0.2, "centre_eV": -2.22, "lower_mark_eV": -4.7, "upper_mark_eV": -0.4}, "Ir 5d": {"electrons_per_atom": 8.1, "centre_eV": -2.94, "lower_mark_eV": -4.9, "upper_mark_eV": -1.0}, "Al 3p": {"electrons_per_atom": 2.1, "centre_eV": -3.97, "lower_mark_eV": -8.3, "upper_mark_eV": -0.8}}, "states_at_the_fermi_level_per_eV_per_atom": 0.4, "mean_states_per_eV_per_atom_in_ranges_from_the_fermi_level": {"−1.5 to 0 eV": 0.6, "−0.3 to 0 eV": 0.35, "0 to 0.3 eV": 0.82, "0 to 1.5 eV": 0.46}, "shares_at_the_fermi_level_percent": {"Al 3p": 37, "Ir 5d": 30, "La 5d": 21, "La 4f": 2, "the rest": 10}, "states_at_the_fermi_level_per_eV_per_atom_of_its_element": {"La 5d": 0.5, "La 4f": 0.047, "Ir 5d": 0.36, "Al 3p": 0.29}}, "structure": {"cell": {"a": 5.527, "c": 4.099}, "sites": [["La", "1a", 0, 0, 0], ["Ir", "2c", "1/3", "2/3", 0], ["Al", "3g", 0.5, 0, 0.5]], "relaxed_in": "r²SCAN", "starting_structure": "a calculated one from the Alexandria database"}, "ground_state": {"method": "r²SCAN", "program": "our DFT code", "energy_above_hull_meV_per_atom": 113, "magnetic_order": "none"}, "notes_on_the_results": {"notes": ["Within 1.5 eV of the Fermi level the density of states, per eV and atom and averaged over about 0.1 eV, is highest (0.98) at +0.20 eV. It stays above half of that from +0.03 to +0.47 eV. Within 1.5 eV of the Fermi level it is lowest (0.27) at +1.10 eV.", "The remaining notes are on the crystal's structure and ground state.", "Another structure of this formula, one from Alexandria in space group Cmcm, lies 101 meV per atom below the crystal."]}, "run_times": {"this_property": ["Our DFT code, r²SCAN single point with density of states (6 atoms, 576 k-points, 3,136-point k-mesh for the density of states): 33 s on 4 vCPUs (Intel Xeon)."]}}